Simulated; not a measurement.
{"formula": "C10H7O5W", "space_group": "P-1", "property": "relaxed structure and formation energy", "method": {"name": "r²SCAN+rVV10", "program": "dft", "known_error": "On molecular and organic crystals with hydrogen in our tests, none with a Hubbard U, it put 14 formation energies 0.1 eV per atom below their measured enthalpies, and made volumes 5% too small, on average. Its competing phases and elements may have used any of our builds. Put on one zero, their energies agreed within 0.13 meV per atom in nine of ten, but about one magnetic run in fifty ended in another state."}, "notes": ["The values with spin–orbit coupling rest on a further run, with no atom moved. All the others leave it out.", "The hull is built from a list of measured and predicted phases of these elements, in the same method. Most of those were relaxed by a learned potential and then loosely by DFT, which in a few left the potential's cell as it was.", "In our tests the cohesive energies of 22 transition metals missed by 0.4 eV per atom on average, and a compound carries its elements' errors in proportion.", "The formation energy leaves out zero-point energy, which matters with so much hydrogen.", "The cohesive energy is relative to free atoms, and not to free molecules.", "An organic compound can lie far above the hull and still keep, since its bonds change only over high barriers.", "The groups are judged by their atoms' distances, and leave out bonds to metals.", "A label such as H1 counts that element's sites, in the structure's order.", "The formation energy is relative to bcc W, H₂ molecules, graphite and O₂ molecules.", "Our list of phases has no other structure of this formula, so none was compared.", "In a crystal of molecules, the gap in r²SCAN+rVV10 was typically 35 to 45% narrower than by G₀W₀ in our tests."], "structure": {"cell": {"a": 8.096, "b": 8.301, "c": 8.557, "alpha": 60.67, "beta": 71.16, "gamma": 78.7}, "sites": [["W", "2i", 0.0557, 0.086, 0.278], ["H", "2i", 0.1314, 0.7185, 0.2533], ["H", "2i", 0.1482, 0.037, 0.9314], ["H", "2i", 0.3178, 0.7565, 0.4403], ["H", "2i", 0.4027, 0.455, 0.3862], ["H", "2i", 0.3665, 0.3991, 0.2228], ["H", "2i", 0.4481, 0.0954, 0.2402], ["H", "2i", 0.431, 0.6674, 0.7152], ["C", "2i", 0.0332, 0.2822, 0.3523], ["C", "2i", 0.0732, 0.72, 0.8915], ["C", "2i", 0.1792, 0.0103, 0.6218], ["C", "2i", 0.198, 0.8406, 0.2088], ["C", "2i", 0.2041, 0.0075, 0.0418], ["C", "2i", 0.297, 0.8613, 0.3079], ["C", "2i", 0.3079, 0.1324, 0.0371], ["C", "2i", 0.3552, 0.315, 0.8764], ["C", "2i", 0.3647, 0.0406, 0.2033], ["C", "2i", 0.4623, 0.4372, 0.2614], ["O", "2i", 0.0266, 0.402, 0.3865], ["O", "2i", 0.1522, 0.6095, 0.9913], ["O", "2i", 0.2974, 0.3838, 0.7418], ["O", "2i", 0.3161, 0.0655, 0.5794], ["O", "2i", 0.474, 0.3907, 0.8955]], "relaxed_in": "r²SCAN+rVV10", "before_relaxation": {"source": "a measured one from the Crystallography Open Database", "space_group": "P-1", "cell": {"a": 8.309, "b": 8.552, "c": 8.65, "alpha": 61.23, "beta": 69.93, "gamma": 79.16}, "sites": [["W", "2i", 0.0569, 0.0839, 0.2797], ["H", "2i", 0.1357, 0.7452, 0.2508], ["H", "2i", 0.1501, 0.0267, 0.958], ["H", "2i", 0.3067, 0.7859, 0.4168], ["H", "2i", 0.3983, 0.464, 0.3638], ["H", "2i", 0.4088, 0.3939, 0.2231], ["H", "2i", 0.4232, 0.0931, 0.2329], ["H", "2i", 0.4331, 0.631, 0.7067], ["C", "2i", 0.0372, 0.2764, 0.3495], ["C", "2i", 0.0655, 0.729, 0.8879], ["C", "2i", 0.1779, 0.0067, 0.6219], ["C", "2i", 0.1939, 0.847, 0.2109], ["C", "2i", 0.2025, 0.0061, 0.0457], ["C", "2i", 0.2902, 0.8708, 0.3045], ["C", "2i", 0.3045, 0.1303, 0.0347], ["C", "2i", 0.3531, 0.3071, 0.8779], ["C", "2i", 0.3571, 0.0438, 0.2005], ["C", "2i", 0.472, 0.447, 0.26], ["O", "2i", 0.0342, 0.3926, 0.3818], ["O", "2i", 0.1394, 0.622, 0.9865], ["O", "2i", 0.3, 0.3672, 0.7469], ["O", "2i", 0.3102, 0.0575, 0.579], ["O", "2i", 0.4642, 0.3814, 0.8933]]}}, "values": {"formation_energy_eV_per_atom": -0.371, "energy_above_hull_meV_per_atom": 356, "cohesive_energy_eV_per_atom": 5.42, "band_gap_eV": 2.18, "gap_is_direct": false, "least_direct_gap_eV": 2.19, "density_g_per_cm3": 2.74, "volume_Å3_per_atom": 10.3, "magnetic_order": "none", "formation_energy_with_spin_orbit_eV_per_atom": -0.368, "band_gap_with_spin_orbit_eV": 2.14, "least_direct_gap_with_spin_orbit_eV": 2.16, "covalent_groups_of_non_metals_per_formula_unit": {"C7H7O2": 1, "CO": 3}, "dimensions_of_bonding": 0, "is_polar": false, "nearest_neighbours_Å": {"H–C": 1.08, "C–O": 1.15, "C–C": 1.42, "W–C": 1.95}, "neighbours": {"W": "8 C (3 at 1.95 to 1.98 and 5 at 2.32 to 2.41 Å) and 1 W at 3.20 Å [2 more C at 3.13 to 3.15 Å]", "H1, H2, H3, H4, H5, H6 and H7": "1 C at 1.08 to 1.09 Å", "C1, C2 and C3": "1 O at 1.15 to 1.16 Å and 1 W at 1.95 to 1.98 Å (O–C–W 173 to 178°)", "C4, C5, C6 and C9": "1 H at 1.08 Å, 2 C at 1.42 to 1.44 Å (C–C–C 108 to 109°) and 1 W at 2.32 to 2.41 Å", "C7": "3 C (1 at 1.43, 1 at 1.44 and 1 at 1.48 Å) and 1 W at 2.32 Å", "C8": "2 O at 1.21 and 1.34 Å (125° apart) and 1 C at 1.48 Å", "C10": "3 H (1 at 1.08 and 2 at 1.09 Å) and 1 O at 1.44 Å", "O1, O2, O3 and O4": "1 C at 1.15 to 1.21 Å", "O5": "2 C at 1.34 and 1.44 Å (115° apart)"}, "lowest_mixture_of_other_formulas": [{"formula": "C", "share_of_atoms": 0.407}, {"formula": "H2O", "space_group": "R-3", "share_of_atoms": 0.292, "formation_energy_eV_per_atom": -1.067, "structure_is_from": "the Materials Project"}, {"formula": "W17O47", "space_group": "P2/m", "share_of_atoms": 0.164, "formation_energy_eV_per_atom": -2.324, "structure_is_from": "the Materials Project"}, {"formula": "CH4", "space_group": "I-43m", "share_of_atoms": 0.138, "formation_energy_eV_per_atom": -0.258, "structure_is_from": "the Materials Project"}], "energy_above_that_mixture_meV_per_atom": 356}, "measured": ["Measured at an unlisted temperature: a = 8.309 Å, b = 8.552 Å, c = 8.650 Å, α = 61.23°, β = 69.93° and γ = 79.16° (Organometallics, 2004; COD 4060240). The relaxed volume is 6.3% smaller. In the measured cell, the relaxed fractional coordinates put every atom but H within 0.14 Å of its measured place, and every H within 0.35 Å. A measured place of H is often rough, above all where it was found with X-rays, which hardly see H and put it too near the atom that it is bonded to. One C atom's nearest O in the measured crystal lies at 1.13 Å, and in the relaxed one those two lie 1.16 Å apart. Either the calculation or the measurement may be at fault, since published coordinates are often much less sure than the cell.", "Measured: volume 11.00 Å³/atom (293 K, diffraction)."], "notes_on_the_results": {"notes": ["DFT reaches this structure both by itself and after a learned potential has taken the relaxation's first steps. No distortion of lower symmetry was looked for, except any that an order of spins or orbitals brings, so the crystal may be unstable against one.", "Its volume ends 6% smaller than in the measured structure from which it began. The calculation leaves out thermal and zero-point expansion.", "The strongest bonds, judged by their lengths, form separate W₂H₁₄C₂₀O₁₀ groups, and the shortest contact between those is H–H at 2.36 Å. Between atoms other than H it is O–O at 2.86 Å.", "No moments survive from a start with parallel spins.", "The band gap is indirect, from the zone-boundary point k = (0.5, 0, 0) to the zone-boundary point k = (0.5, 0.5, 0.5). The least direct gap lies at Γ. Here k is in the reciprocal axes of the conventional cell."]}, "run_times": {"relaxation_and_ground_state": ["The learned potential PET-MAD, first guess at the structure, which DFT may not use (46 atoms): 28 s on 4 vCPUs (AMD EPYC).", "r²SCAN+rVV10 single point, 3 runs (46 atoms): from 7 s (18 k-points) to 20 s (3×3×3 k-mesh, spin-polarised) on 16 vCPUs (AMD EPYC), summing to 43 s.", "r²SCAN+rVV10 relaxation, 3 runs (46 atoms): from 17 s (18 k-points, 11 steps) to 36 s (3×3×3 k-mesh, 14 steps) on 16 vCPUs (AMD EPYC), summing to 77 s.", "r²SCAN+rVV10 single point with band energies, 2 runs (46 atoms, 3×3×3 k-mesh): 16 s (bands at 51 k-points) and 23 s (bands at 119 k-points) on 16 vCPUs (AMD EPYC).", "r²SCAN+rVV10+SOC single point with band energies (46 atoms, 18 k-points, bands at 13 k-points): 26 s on 16 vCPUs (AMD EPYC).", "Together these used 51 vCPU-minutes."]}}